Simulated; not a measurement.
{"formula": "Ba5Nb4O15", "space_group": "P-3m1", "property": "quasiparticle band gap", "method": {"name": "G₀W₀ from r²SCAN, without phonons or spin–orbit coupling, but for the values that name the coupling", "program": "dft", "known_error": "In our tests on 47 oxides of early transition metals, G₀W₀ from r²SCAN was nearly always too wide: by 0.3 eV on average against ten band gaps, and by 1.2 against 37 edges of absorption. With Ti, V or Cr that is probably partly because our basis is incomplete."}, "notes": ["For the gap with spin–orbit coupling, each band edge is moved as the coupling moves it in r²SCAN.", "Excitons absorb light below this gap: by some tens of meV in a covalent semiconductor, by up to several tenths of an eV in an oxide, and by 1 to 4 eV where molecular ions or separate groups, such as NO₂⁻ or VO₄³⁻, hold them.", "The DFT code gives the quasiparticle levels, and our own scripts extrapolate them in plane waves and k-points and interpolate them onto a denser mesh of k-points."], "caution": "Some of these results are doubtful; see the notes after them.", "values": {"band_gap_eV": 4.5, "gap_type": "direct, or nearly so", "valence_top_at": "Γ", "conduction_bottom_at": "Γ", "least_direct_gap_eV": 4.5, "numerical_error_eV": 0.07, "quasiparticle_weight_at_valence_top": 0.75, "quasiparticle_weight_at_conduction_bottom": 0.79, "gap_between_the_same_states_in_r²SCAN_eV": 3.23, "gap_between_the_same_states_with_bare_exchange_eV": 13.4, "band_gap_with_spin_orbit_eV": 4.48, "least_direct_gap_with_spin_orbit_eV": 4.48}, "measured": ["Measured: band gap 3.78 eV (powder, diffuse reflectance).", "Measured: band gap 3.8 eV.", "Measured: band gap 3.85 eV (layered perovskite).", "Measured: smallest direct gap 3.9 eV (powder, diffuse reflectance)."], "structure": {"cell": {"a": 5.812, "c": 11.82}, "sites": [["Ba", "1a", 0, 0, 0], ["Ba", "2d", "1/3", "2/3", 0.2084], ["Ba", "2d", "1/3", "2/3", 0.5708], ["Nb", "2c", 0, 0, 0.3169], ["Nb", "2d", "1/3", "2/3", 0.8949], ["O", "3e", 0.5, 0, 0], ["O", "6i", 0.1634, 0.8366, 0.387], ["O", "6i", 0.1697, 0.8303, 0.8082]], "relaxed_in": "r²SCAN", "starting_structure": "a measured one from the Crystallography Open Database"}, "ground_state": {"method": "r²SCAN", "program": "dft", "energy_above_hull_meV_per_atom": 0, "band_gap_eV": 3.21, "magnetic_order": "none"}, "notes_on_the_results": {"notes": ["Other k-points, in another valley or along a flat band, lie so near an edge in energy that whether the gap is direct is too close to tell. Taken at face value, the valence band is about as high at A as at Γ, and the conduction band is 0.04 eV higher at A than at Γ.", "In r²SCAN the valence-band top is at A, where G₀W₀'s band is too near its own top to tell which is higher.", "On 18 k-points, with the screening and the empty bands cut off at 100 eV, G₀W₀'s gap is an unconverged 4.28 eV. Extrapolating the mesh, from 9 and 18 points, changes that by +0.01 eV. Extrapolating the basis, by runs with harder PAW files and cutoffs of up to 260 eV on a coarser mesh, and by a remainder that is fitted to higher cutoffs in small cells, changes it by +0.22 eV. The numerical error is about ±0.07 eV, mostly from the basis.", "Spin–orbit coupling changes r²SCAN's gap by under 0.02 eV."]}, "run_times": {"this_property": ["G₀W₀@r²SCAN quasiparticle energies with their ground state, 3 runs (24 atoms): from 25 s (4 k-points, 881 bands, 100 eV screening cutoff) to 47 s (4 k-points, 941 bands, 105 eV screening cutoff) on 4 vCPUs (AMD EPYC), summing to 1.9 min.", "G₀W₀@r²SCAN quasiparticle energies with their ground state, 2 runs (24 atoms): 27 s (18 k-points, 881 bands, 100 eV screening cutoff) and 36 s (4 k-points, 1,760 bands, 165 eV screening cutoff) on 16 vCPUs (AMD EPYC).", "G₀W₀@r²SCAN quasiparticle energies with their ground state (24 atoms, 4 k-points, 3,387 bands, 260 eV screening cutoff): 2.3 min on 60 vCPUs (Intel Xeon).", "r²SCAN single point with band energies (24 atoms, 36 k-points, bands at 5 k-points): 12 s on 4 vCPUs (AMD EPYC).", "r²SCAN+SOC single point with band energies (24 atoms, 36 k-points, with a search for the band edges over many further k-points): 23 s on 16 vCPUs (AMD EPYC).", "Together these used 2.8 vCPU-hours."]}}